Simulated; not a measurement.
{"formula": "Ra2CrPaO6", "space_group": "Fm-3m", "property": "refractive index and optical absorption", "method": {"name": "r²SCAN+U by independent particles, moved to HSE06's gap, without excitons, local fields, phonons or spin–orbit coupling", "program": "dft", "known_error": "We have no test on magnets, and in our tests on 54 other crystals with direct gaps over 1.2 eV, it missed the refractive index measured below the gap by 3% on average."}, "notes": ["The onsets share the error of HSE06's gap. In our tests on 44 magnetic insulators of 3d metals, HSE06 missed the measured gap, mostly an edge of absorption, by 0.7 eV on average, and was usually too wide.", "The remaining notes are on the crystal's structure and ground state.", "Nearly all the compounds of Ra from which the hull is built are copies of like elements' compounds, so a missing competing phase is likelier than usual.", "Few compounds of Pa have been made, so a missing competing phase is likelier than usual.", "In our tests on oxides, the gap in r²SCAN with a U missed measured ones by 0.5 eV on average, and was about as often too wide as too narrow.", "r²SCAN+U can choose the wrong magnetic order, or give one to a crystal that really has none."], "caution": "Some of these results are doubtful; see the notes after them.", "values": {"refractive_index_at_long_wavelengths": 2.07, "electronic_permittivity": 4.3, "refractive_index_at_589_nm": 2.11, "abbe_number": 38, "onset_of_direct_absorption_at_1_per_μm_eV": 4.9, "onset_above_band_gap_eV": 0.33, "onset_of_direct_absorption_at_10_per_μm_eV": 5.52, "direct_absorption_at_589_nm_per_μm": 0, "efficiency_of_an_ideal_solar_cell_0.5_μm_thick_by_direct_absorption_percent": 0.0}, "structure": {"cell": {"a": 8.456}, "sites": [["Ra", "8c", 0.25, 0.25, 0.25], ["Cr", "4a", 0, 0, 0], ["Pa", "4b", 0.5, 0.5, 0.5], ["O", "24e", 0.2417, 0, 0]], "relaxed_in": "r²SCAN+U (U = 1 eV on Cr)", "starting_structure": "a guess, made by putting other elements into another crystal's structure, with its cell estimated from like compounds, by learned potentials and a fit to DFT's volumes"}, "ground_state": {"method": "r²SCAN+U", "program": "dft", "energy_above_hull_meV_per_atom": 0, "magnetic_order": "antiferromagnetic"}, "notes_on_the_results": {"notes": ["Every transition is moved up by 1.77 eV, which makes the least direct gap 4.66 eV, as in HSE06. The band gap in HSE06 is 4.57 eV, and without phonons nothing is absorbed between the two.", "The transition across r²SCAN+U's least direct gap is weak: its Kane energy 2|p|²/m is 0.02 eV, as a mean over polarisations. That is summed over the 2 transitions within about 0.03 eV of the lowest. The first transition at that point whose mean Kane energy is 1 eV or more lies 1.53 eV higher.", "Some polarisation reaches 1 per μm at 4.89 eV, and at 5.20 eV all of them do, a spread of 0.32 eV. In between, the strongest absorption falls back to 0.95 per μm, at 5.10 eV.", "Up to 12 eV, the mean ε₂, smoothed by 0.1 eV, has peaks of 4.8 at 6.2 eV, 4.6 at 7.2 eV and 6.1 at 9.7 eV.", "In a magnet one shift for all transitions is crude, and those within an ion's own shell, which colour many such crystals, are missing. Its magnetic order, with its orbitals, has less symmetry than the given structure, and so adds to any difference between polarisations. Domains, or warmth, would average that part out. If p, d or f levels of Pa form a band edge, spin–orbit coupling mixes them, which can brighten a weak or forbidden transition, though not one that parity forbids, and can shrink the spread between polarisations. r²SCAN+U misplaces the f levels of Pa, so the transitions from or to them are unreliable.", "The order of its spins splits polarisations that the given structure makes alike, so the spread of the onsets is unsure, and the birefringence may owe something to that order."]}, "run_times": {"this_property": ["HSE06 single point with band energies (20 atoms, 18 k-points, bands at 7 k-points, spin-polarised): 9.1 min on 32 vCPUs (Intel Xeon).", "r²SCAN+U single point with independent-particle optics, 2 runs (20 atoms, 216 k-points, spin-polarised): 21 s (1 k-point for the optics, 87 empty bands) and 18 min (118 empty bands, k·p interpolation between the k-points) on 16 vCPUs.", "Together these used 9.8 vCPU-hours."]}}